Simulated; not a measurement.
{"formula": "Ag2In2Te3S", "space_group": "C2", "property": "point defect", "of": {"defect": "In vacancy"}, "method": {"name": "HSE06 supercell at one k-point, with the atoms held where r²SCAN+rVV10 left them after a search in PBEsol, and corrected for its size", "program": "VASP 6.6.1, with our DFT code for the band gap and the permittivities, and pydefect 0.10.1 for the correction", "known_error": "This sort of defect wasn't checked systematically, but donors' levels deeper than 0.1 eV were 0.3 eV from measured ones on average, and anion vacancies' 0.5 eV."}, "notes": ["Charges from +1 to −3 were calculated, in a supercell of 48 atoms whose images lie 11.8 Å apart. There, at one mean-value k-point, away from Γ, VASP relaxed 37 defect structures with PBEsol, and then, with r²SCAN+rVV10, the best at each charge that the defect held. A relaxation stops, often at its first step in the second functional, once it is predicted to gain under 4 meV more in the first or 8 meV in the second, and that gain is counted. One that runs out of steps may have up to 50 meV left. The size correction (after Kumagai and Oba) uses a static permittivity of 11.6 to 12.4 by axis.", "Only the nearest neighbours are listed, so longer bonds may be left out.", "The remaining notes are on the crystal's structure and ground state.", "r²SCAN+rVV10 puts Cu's and Ag's filled d levels too high, so such a compound's gap is typically 0.6 to 1.1 eV too narrow, and can close.", "With spin–orbit coupling a gap in r²SCAN+rVV10 is usually too narrow, so it needn't be nearer the real one than the gap without."], "caution": "Some of these results are doubtful; see the notes after them.", "values": {"host_band_gap_eV": 1.06, "stable_charges": null, "transition_levels": [{"charges": "+1/-1", "above_valence_band_eV": 0.19, "below_conduction_band_eV": 0.87}, {"charges": "-1/-2", "above_valence_band_eV": null, "below_conduction_band_eV": null}, {"charges": "-2/-3", "above_valence_band_eV": null, "below_conduction_band_eV": null}]}, "structure": {"cell": {"a": 13.753, "b": 6.366, "c": 6.272, "beta": 116.12}, "sites": [["Ag", "4c", 0.1113, 0, 0.8247], ["In", "4c", 0.1216, 0.4691, 0.3816], ["Te", "2a", 0, 0.735, 0], ["Te", "4c", 0.248, 0.2225, 0.2353], ["S", "2b", 0, 0.2532, 0.5]], "relaxed_in": "r²SCAN+rVV10", "starting_structure": "a calculated one, made by putting other elements into a structure from the Materials Project or the Crystallography Open Database and relaxing it with the learned potential PET-OMat"}, "ground_state": {"method": "r²SCAN+rVV10", "program": "our DFT code", "energy_above_hull_meV_per_atom": 22, "magnetic_order": "none"}, "notes_on_the_results": {"notes": ["VASP then ran HSE06 on five of the defect's structures and on the perfect cell, with the atoms held. Those are the states that were stable in r²SCAN or might become so, and the hybrid hasn't tested any other charge. The valence-band top is the perfect cell's highest level, moved by r²SCAN's step from its k-point to the true top, and the gap of 1.1 eV is HSE06's by our DFT code. These values leave out spin–orbit coupling, which narrows the ground state's gap by 0.11 eV.", "A carrier is widely spread in the hybrid. In so small a cell its exchange with itself and the size correction then make its level too deep, so that isn't settled.", "As the Fermi level rises through the gap, the defect's charge seems to go from +1 to −1, then −2, then −3. (+1/−1) lies 0.19 eV above the valence-band top and 0.87 eV below the conduction-band bottom. It takes more than one electron at once, but there the charge 0 lies 0.09 eV higher, so near that a negative U isn't shown. (−1/−2) isn't settled, and came out 0.95 eV above the valence-band top and 0.11 eV below the conduction-band bottom. (−2/−3) isn't settled, and came out 1.01 eV above the valence-band top and 0.05 eV below the conduction-band bottom.", "Counting from the valence-band top, the study from r²SCAN+rVV10's energies, in the same gap, has (+1/−1) at 0.17 eV; (−1/−3) at 0.90 eV.", "At a charge of −3, its nearest S (at first 2.52 Å away) moves about 0.1 Å inwards, and its 3 nearest Te (at first 2.79 Å away) move about 0.4 Å inwards. At a charge of −2, with one unpaired electron and 55% of the atoms' spin on two Te, its nearest S (at first 2.52 Å away) moves about 0.1 Å inwards, and its 3 nearest Te (at first 2.79 Å away) move about 0.4 Å inwards. At a charge of −1, one Te atom nearby moves 1.0 Å towards the site, and then has 1 Ag at 2.74 Å, 1 In at 2.85 Å and 1 Te at 2.88 Å, while one other Te atom moves 0.8 Å towards the site. At a charge of +1, one Te atom nearby moves 2.0 Å towards the site, and then has 2 Te at 2.86 Å, 1 In at 3.06 Å and 1 S at 3.35 Å.", "At a charge of −2 a carrier has a wide orbital, which in so small a cell gains up to 0.09 eV too much by exchange with itself, so it may be bound that much less.", "At a charge of −1 or above, the vacancy's holes can bond the anions around it in many ways. So further starting structures brought those anions together, or moved one towards the empty site. The most promising new structures, if any, were also relaxed in r²SCAN+rVV10, and count where it finds them clearly lower. A still lower one isn't ruled out. That near the conduction-band bottom, and at so high a charge, (−1/−2) and (−2/−3) may not lie in the gap at all, given the error of the correction for the cell's size."]}, "run_times": {"this_property": ["Our DFT code, r²SCAN single point, 2 runs (8 atoms): 9 s (36 k-points) and 50 s (147 k-points) on 4 vCPUs.", "Our DFT code, r²SCAN single point with band energies, 3 runs (8 atoms): from 18 s (96 k-points, bands at 5 k-points) to 88 s (96 k-points, bands at 141 k-points) on 4 vCPUs, summing to 2.1 min.", "Our DFT code, HSE06 single point with band energies (8 atoms, 60 k-points, bands at 1 k-point): 2.1 min on 16 vCPUs (AMD EPYC).", "Our DFT code, HSE06 single point (8 atoms, 60 k-points): 2.0 min on 16 vCPUs (AMD EPYC).", "Our DFT code, r²SCAN DFPT Γ-point phonons, permittivity and Born charges with their ground state (8 atoms, 147 k-points, further k-points of its own for the field's response): 9.1 min on 4 vCPUs (Intel Xeon 6975P-C).", "pydefect, finite-size charge corrections, 45 runs: 2 to 3 s each on 4 vCPUs, summing to 1.8 min.", "Its runs, timed or not, include those on the perfect crystal, and the semilocal search for the defect's structures."]}}